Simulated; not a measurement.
{"formula": "LaNi4Ga6", "space_group": "P-6m2", "property": "orbital make-up of the electronic states", "method": {"name": "r²SCAN, with Löwdin's projections of the states", "program": "our DFT code", "known_error": "In our tests on 61 crystals, our DFT code and VASP agreed within 0.05 eV on a centre and 1 point on a share nine times in ten, but another choice of orbitals often changes a share by 10 to 60% of itself, and typically moves a centre by 0.1 eV, or by 0.3 for an early metal's d and 0.7 for a metal's p."}, "notes": ["Our DFT code projects the states on free atoms' orbitals, made orthogonal by Löwdin's method, and our own script averages over energy, so counts and shares are approximate.", "A shell's centre is the mean energy of the middle 80% of its filled states, over all its element's atoms, and its marks are the means around their 10% and 90% points. Its count includes its share of the bonds, so a formally empty shell has one too.", "Energies are from the Fermi level, and states are counted down to −12 eV, or −17 for La 5d, Ga 4s and Ga 4p. A shell may have gaps between its marks, so its centre is a mean and needn't be a level. Weight in a distant band can pull a mark far out, and the centre too.", "Densities of states are of both spins, and are converged to about 5%, except beside narrow peaks and in dips. Those at the Fermi level are averaged over about 0.1 eV, so beside a steep edge they take in its tail.", "The rest of the states lies in shells that aren't named, such as most elements' outer s, or in no orbital, as between the atoms. Most metals' empty p shells aren't projected on, so their neighbours' counts and shares take in part of that weight.", "The d shell of La is wide enough to take in part of the neighbours' states, so its weight in the filled states and at the Fermi level can be too high.", "The f shell of La is empty in the free atom, so its count is mixed in from other states, and its weight in the filled states and at the Fermi level depends much on the projection."], "values": {"filled_shells": {"La 5d": {"electrons_per_atom": 2.3, "centre_eV": -2.83, "lower_mark_eV": -7.0, "upper_mark_eV": -0.5}, "La 4f": {"electrons_per_atom": 0.2, "centre_eV": -1.74, "lower_mark_eV": -4.6, "upper_mark_eV": -0.3}, "Ni 3d": {"electrons_per_atom": 8.9, "centre_eV": -2.01, "lower_mark_eV": -3.4, "upper_mark_eV": -1.0}, "Ga 4s": {"electrons_per_atom": 1.1, "centre_eV": -6.64, "lower_mark_eV": -10.1, "upper_mark_eV": -2.3}, "Ga 4p": {"electrons_per_atom": 2.2, "centre_eV": -3.89, "lower_mark_eV": -8.6, "upper_mark_eV": -0.9}}, "states_at_the_fermi_level_per_eV_per_atom": 0.49, "mean_states_per_eV_per_atom_in_ranges_from_the_fermi_level": {"−1.5 to 0 eV": 0.8, "−0.3 to 0 eV": 0.41, "0 to 0.3 eV": 0.44, "0 to 1.5 eV": 0.34}, "shares_at_the_fermi_level_percent": {"Ni 3d": 46, "Ga 4p": 28, "La 5d": 12, "Ga 4s": 7, "La 4f": 2, "the rest": 6}, "states_at_the_fermi_level_per_eV_per_atom_of_its_element": {"La 5d": 0.66, "La 4f": 0.084, "Ni 3d": 0.61, "Ga 4s": 0.06, "Ga 4p": 0.25}}, "structure": {"cell": {"a": 6.918, "c": 3.981}, "sites": [["La", "1a", 0, 0, 0], ["Ni", "1c", "1/3", "2/3", 0], ["Ni", "3k", 0.7882, 0.2118, 0.5], ["Ga", "3j", 0.5347, 0.4653, 0], ["Ga", "3k", 0.2011, 0.7989, 0.5]], "relaxed_in": "r²SCAN", "starting_structure": "a calculated one from the Alexandria database"}, "ground_state": {"method": "r²SCAN", "program": "our DFT code", "energy_above_hull_meV_per_atom": 51, "magnetic_order": "none"}, "notes_on_the_results": {"notes": ["Within 1.5 eV of the Fermi level the density of states, per eV and atom and averaged over about 0.1 eV, is highest (2.48) at the lower end of that range. Within 1.5 eV of the Fermi level it is lowest (0.24) at +0.80 eV."]}, "run_times": {"this_property": ["Our DFT code, r²SCAN single point with density of states (11 atoms, 324 k-points, 2,057-point k-mesh for the density of states): 35 s on 16 vCPUs (AMD EPYC)."]}}